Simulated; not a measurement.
{"formula": "YAg2AsSe4", "space_group": "P2/m", "property": "refractive index and optical absorption", "method": {"name": "r²SCAN by independent particles, moved to HSE06's gap, without excitons, local fields, phonons or spin–orbit coupling", "program": "dft", "known_error": "In our tests on 54 crystals with direct gaps over 1.2 eV, it missed the refractive index measured below the gap by 3% on average, while Abbe numbers were about a quarter too high, and absorption near the edge was often only half the measured."}, "notes": ["The onsets share the error of HSE06's gap. In our tests on 80 compounds of Cu or Ag, HSE06 missed the measured gap by 0.35 eV on average, and was usually too narrow.", "Coordinates of k are in the reciprocal axes of the conventional cell.", "The remaining notes are on the crystal's structure and ground state.", "r²SCAN puts Cu's and Ag's filled d levels too high, so such a compound's gap is typically 0.6 to 1.1 eV too narrow, and can close."], "caution": "Some of these results are doubtful; see the notes after them.", "values": {"refractive_index_at_long_wavelengths": 3.92, "electronic_permittivity": 15.4, "refractive_index_at_589_nm": 5.54, "refractive_index_at_589_nm_by_polarisation": {"nearly perpendicular to the bc plane": 4.88, "at 5° from c": 5.64, "along b": 6.06}, "birefringence_at_long_wavelengths": 0.374, "birefringence_at_589_nm": 1.186, "abbe_number": null, "onset_of_direct_absorption_at_1_per_μm_eV": 1.04, "onset_above_band_gap_eV": 0.72, "onset_of_direct_absorption_at_10_per_μm_eV": 1.85, "direct_absorption_at_589_nm_per_μm": 33, "efficiency_of_an_ideal_solar_cell_0.5_μm_thick_by_direct_absorption_percent": 4.1}, "structure": {"cell": {"a": 6.911, "b": 4.034, "c": 6.998, "beta": 110.17}, "sites": [["Ag", "1a", 0, 0, 0], ["Ag", "1f", 0, 0.5, 0.5], ["Y", "1e", 0.5, 0.5, 0], ["As", "1g", 0.5, 0, 0.5], ["Se", "2m", 0.259, 0, 0.7404], ["Se", "2n", 0.2592, 0.5, 0.2618]], "relaxed_in": "r²SCAN", "starting_structure": "a calculated one from the Alexandria database"}, "ground_state": {"method": "r²SCAN", "program": "dft", "energy_above_hull_meV_per_atom": 80, "magnetic_order": "none"}, "notes_on_the_results": {"notes": ["Every transition is moved up by 0.44 eV, which makes the least direct gap 0.72 eV, as in HSE06. The band gap in HSE06 is 0.32 eV, and without phonons nothing is absorbed between the two.", "The transition across r²SCAN's least direct gap, at the zone-boundary point k = (0, 0, 0.5), is weak: its Kane energy 2|p|²/m is 0.57 eV, as a mean over polarisations. The first transition at that point whose mean Kane energy is 1 eV or more lies 0.93 eV higher.", "Direct absorption that is under 1 per μm, but can still matter in a thick piece, begins at the least direct gap of 0.72 eV.", "Some polarisation reaches 1 per μm at 0.75 eV, and at 1.20 eV all of them do, a spread of 0.45 eV. The first polarisation lies at 26° from a and the last nearly perpendicular to the ab plane, 56° apart. In between, the strongest absorption falls back to 1.5 per μm, at 1.01 eV.", "Up to 8 eV, the mean ε₂, smoothed by 0.1 eV, has peaks of 27 at 2.8 eV and 9.1 at 5.7 eV.", "Light of 589 nm lies above the direct gap, so the index there is the real part of a complex one, which we haven't tested and which can change fast with the wavelength. The mean index doesn't rise from 656 nm to 486, where it is 5.33 and 4.75, so it has no Abbe number.", "Sunlight (AM1.5G) offers 68.6 mA/cm² above the band gap of 0.32 eV, of which a film 500 nm thick on a mirror, with no reflection at its front, absorbs 49.9 by direct transitions. With only the radiative loss of a perfect absorber with that gap, a film's efficiency would be 4.1%. With so indirect a gap a real film also absorbs with a phonon's help, as silicon does, and could be far more efficient. That is as uncertain as the absorption near the edge.", "The shift exceeds the gap that it corrects, so the strength of the absorption near the edge is uncertain. Local fields, which are strong in a molecule or a molecular ion, would lower the index most along its bonds, and can halve the birefringence."]}, "run_times": {"this_property": ["HSE06 single point with band energies, 2 runs (8 atoms, 80 k-points): 27 s (bands at 6 k-points) and 31 s (bands at 5 k-points) on 16 vCPUs (AMD EPYC).", "HSE06 single point (8 atoms, 80 k-points): 12 s on 16 vCPUs (AMD EPYC).", "r²SCAN single point with independent-particle optics (8 atoms, 180 k-points, 104 bands, k·p interpolation between the k-points): 75 s on 4 vCPUs (AMD EPYC).", "r²SCAN single point with independent-particle optics (8 atoms, 180 k-points, 1 k-point for the optics, 16 empty bands): 29 s on 4 vCPUs (AMD EPYC).", "Together these used 26 vCPU-minutes."]}}